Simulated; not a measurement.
{"formula": "Ba8Sr2In", "space_group": "P-1", "property": "electric field gradients and quadrupole couplings", "method": {"name": "r²SCAN", "program": "dft", "known_error": "In our tests on 74 crystals, none a known magnet or with a U, 83 quadrupole couplings lay typically 10% from the measured ones, but small ones can be far off, and in four salts with nearly degenerate d orbitals Fe's Mössbauer splittings were mostly 1.6 to 3 times too large."}, "notes": ["The gradients are for atoms at rest. Vzz is the tensor's principal value of largest size. A coupling is the size of eQVzz/h, for the isotope's tabulated quadrupole moment Q (Stone, IAEA, INDC(NDS)-0833, 2021). A site's number counts its element's sites in the structure's order.", "Spin–orbit coupling is left out, which can move the gradients at and beside In. In our tests it moved some heavy elements' by next to nothing, and Bi's in Bi₂Se₃ by over half.", "The gradients are those of the magnetic state, whose order, uneven filling of the orbitals or slight distortion can give a site a gradient or an asymmetry that the structure's symmetry forbids. Where it makes a site's atoms differ, the largest is given. An NQR line leaves out the hyperfine field of that order, which would split it."], "caution": "Some of these results are doubtful; see the notes after them.", "values": {"sites": {"Ba1": {"Vzz_1e21_V_per_m2": -9.19, "asymmetry": 0.35, "isotope": "137Ba", "quadrupole_coupling_size_MHz": 52.4, "highest_NQR_line_MHz": 26.7}, "Ba2": {"Vzz_1e21_V_per_m2": -6.2, "asymmetry": 0.76, "isotope": "137Ba", "quadrupole_coupling_size_MHz": 35.4, "highest_NQR_line_MHz": 19.3}, "Ba3": {"Vzz_1e21_V_per_m2": 4.12, "asymmetry": 0.73, "isotope": "137Ba", "quadrupole_coupling_size_MHz": 23.5, "highest_NQR_line_MHz": 12.8}, "Ba4": {"Vzz_1e21_V_per_m2": 2.86, "asymmetry": 0.54, "isotope": "137Ba", "quadrupole_coupling_size_MHz": 16.3, "highest_NQR_line_MHz": 8.54}, "Sr": {"Vzz_1e21_V_per_m2": 2.89, "asymmetry": 0.16, "isotope": "87Sr", "quadrupole_coupling_size_MHz": 21.3, "highest_NQR_line_MHz": 3.55}, "In": {"Vzz_1e21_V_per_m2": -1.4, "asymmetry": 0.38, "Vzz_axis": "at 73° to its shortest bond (to Ba)", "isotope": "115In", "quadrupole_coupling_size_MHz": 26.1, "highest_NQR_line_MHz": 4.3}}}, "structure": {"cell": {"a": 6.796, "b": 7.906, "c": 12.429, "alpha": 85.34, "beta": 74.61, "gamma": 89.62}, "sites": [["Ba", "2i", 0.0897, 0.6274, 0.8528], ["Ba", "2i", 0.1541, 0.1409, 0.7022], ["Ba", "2i", 0.331, 0.2015, 0.3154], ["Ba", "2i", 0.4584, 0.7683, 0.0822], ["Sr", "2i", 0.2566, 0.6667, 0.4834], ["In", "1a", 0, 0, 0]], "relaxed_in": "r²SCAN", "starting_structure": "a calculated one from the Alexandria database"}, "ground_state": {"method": "r²SCAN", "program": "dft", "energy_above_hull_meV_per_atom": 41, "magnetic_order": "antiferromagnetic"}, "notes_on_the_results": {"notes": ["By Löwdin's projections, In's p orbital along the axis of Vzz holds 0.83 electrons, and the two across it 0.79 each on average. These counts move charge from anions to cations, so they compare only between sites with like neighbours, and to about 0.03 electron. In our tests an imbalance of under 0.2 electron followed the gradient poorly.", "At Ba1, Ba2, Ba3, Ba4 and Sr, a coarser mesh of k-points may change the gradient by up to a quarter, or by 0.04 × 10²¹ V/m² where it is small.", "The remaining notes are on the crystal's structure and ground state.", "The crystal's relaxation began in space group C2/m with 11 atoms in the primitive cell, and didn't keep that symmetry.", "DFT often gives a metal weak moments that the real one lacks, so this one's may not be real."]}, "run_times": {"this_property": ["r²SCAN single point with electric field gradients, with its SCF unconverged, 4 runs (22 atoms, spin-polarised): from 8.2 min (80 k-points) to 35 min (144 k-points) on 16 vCPUs (AMD EPYC), summing to 76 min.", "r²SCAN single point with electric field gradients, 2 runs (22 atoms, spin-polarised): 10 min (80 k-points) and 22 min (144 k-points) on 32 vCPUs (AMD EPYC).", "r²SCAN single point, with its SCF unconverged (22 atoms, 98 k-points, spin-polarised): 15 min on 16 vCPUs (AMD EPYC).", "r²SCAN single point (22 atoms, 98 k-points, spin-polarised): 17 min on 32 vCPUs (AMD EPYC).", "Together these used 51 vCPU-hours."]}}